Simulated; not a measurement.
{"formula": "Fe4NiIr5", "space_group": "C2/m", "property": "relaxed structure and formation energy", "method": {"name": "r²SCAN", "program": "dft", "known_error": "On magnetic metals in our tests, it missed measured formation enthalpies by 0.08 eV per atom and volumes by 2% on average. Its competing phases and elements may have used any of our builds. Put on one zero, their energies agreed within 0.13 meV per atom in nine of ten, but about one magnetic run in fifty ended in another state."}, "notes": ["A learned potential took the relaxation's first steps, and DFT finished it. No distortion of lower symmetry was looked for, except any that an order of spins or orbitals brings, so the crystal may be unstable against one.", "The values with spin–orbit coupling rest on a further run, with no atom moved and the spins started along c. All the others leave it out.", "The hull is built from a list of measured and predicted phases of these elements, in the same method. Most of those were relaxed by a learned potential and then loosely by DFT, which in a few left the potential's cell as it was.", "In our tests the cohesive energies of 22 transition metals missed by 0.4 eV per atom on average, and a compound carries its elements' errors in proportion.", "The states at the Fermi level are averaged over about 0.1 eV.", "A label such as Fe1 counts that element's sites, in the structure's order.", "The formation energy is relative to ferromagnetic bcc Fe, ferromagnetic fcc Ni and fcc Ir.", "Our list of phases has no other structure of this formula, so none was compared.", "r²SCAN puts the magnetic metals Cr, Fe and Co too low in energy beside many of their compounds, so one that has been made can seem unstable, most of all where that element is among its competing phases. In our tests, the formation energies of CoSb, Co₂P, Zr₂Co, HfCo₂, FeGe, FeSi and Cr₃Si lay about 0.1 to 0.2 eV per atom above measured ones, but those of Pt's alloys with Cr or Fe (CrPt₃, FePt, FePt₃ and Fe₃Pt) lay about as far below.", "r²SCAN can give a metal moments that are too large, or that the real one lacks, and can choose the wrong order."], "values": {"formation_energy_eV_per_atom": -0.106, "energy_above_hull_meV_per_atom": 62, "cohesive_energy_eV_per_atom": 6.0, "band_gap_eV": 0.0, "states_at_fermi_level_per_eV_per_atom": 0.73, "unenhanced_sommerfeld_coefficient_mJ_per_K2_per_mol_of_atoms": 1.71, "density_g_per_cm3": 15.65, "volume_Å3_per_atom": 13.19, "magnetic_order": "antiferromagnetic", "kind_of_order_is_decided_in_this_method": true, "net_moment_μB_per_formula_unit": 0.0, "formation_energy_with_spin_orbit_eV_per_atom": -0.111, "band_gap_with_spin_orbit_eV": 0.0, "states_at_fermi_level_with_spin_orbit_per_eV_per_atom": 0.75, "dimensions_of_bonding": 3, "is_polar": false, "nearest_neighbours_Å": {"Fe–Ir": 2.6, "Ni–Ir": 2.61}, "neighbours": {"Fe1": "6 Ir (4 at 2.62 and 2 at 2.63 Å) and 6 Fe (2 at 2.67, 2 at 2.68 and 2 at 2.73 Å) [cuboctahedron]", "Fe2": "6 Ir at 2.60 to 2.65 Å, 2 Ni at 2.66 Å and 4 Fe (2 at 2.68 and 2 at 2.73 Å) [cuboctahedron]", "Ni": "6 Ir (2 at 2.61 and 4 at 2.62 Å), 4 Fe at 2.66 Å and 2 Ni at 2.68 Å [cuboctahedron]", "Ir1": "6 Fe (4 at 2.62 and 2 at 2.65 Å) and 6 Ir (2 at 2.68 and 4 at 2.69 Å) [cuboctahedron]", "Ir2": "1 Ni at 2.61 Å, 5 Fe (2 at 2.61, 1 at 2.62 and 2 at 2.63 Å) and 6 Ir (2 at 2.67, 2 at 2.68 and 2 at 2.69 Å) [cuboctahedron]", "Ir3": "4 Fe (1 at 2.60 and 3 at 2.62 Å), 2 Ni at 2.62 Å and 6 Ir (2 at 2.67, 2 at 2.68 and 2 at 2.70 Å) [cuboctahedron]"}, "lowest_mixture_of_other_formulas": [{"formula": "FeIr", "space_group": "Pm-3m", "share_of_atoms": 0.689, "formation_energy_eV_per_atom": -0.2, "structure_is_by_analogy": true}, {"formula": "FeIr7", "space_group": "Fm-3m", "share_of_atoms": 0.178, "formation_energy_eV_per_atom": -0.071, "structure_is_from": "Alexandria"}, {"formula": "FeNi3", "space_group": "Pm-3m", "share_of_atoms": 0.133, "formation_energy_eV_per_atom": -0.13, "structure_is_from": "the Materials Project"}], "energy_above_that_mixture_meV_per_atom": 62}, "structure": {"cell": {"a": 11.474, "b": 2.685, "c": 8.828, "beta": 103.99}, "sites": [["Fe", "4i", 0.2001, 0, 0.5986], ["Fe", "4i", 0.4008, 0, 0.1963], ["Ni", "2a", 0, 0, 0], ["Ir", "2d", 0, 0.5, 0.5], ["Ir", "4i", 0.0996, 0, 0.299], ["Ir", "4i", 0.3001, 0, 0.8987]], "relaxed_in": "r²SCAN", "before_relaxation": {"source": "a calculated one from the Alexandria database", "space_group": "C2/m", "cell": {"a": 11.517, "b": 2.695, "c": 8.847, "beta": 103.69}, "sites": [["Fe", "4i", 0.2007, 0, 0.5984], ["Fe", "4i", 0.3993, 0, 0.1983], ["Ni", "2a", 0, 0, 0], ["Ir", "2d", 0, 0.5, 0.5], ["Ir", "4i", 0.1, 0, 0.2994], ["Ir", "4i", 0.2994, 0, 0.8979]]}}, "run_times": {"relaxation_and_ground_state": ["The learned potential PET-OMat, first guess at the structure, which DFT may not use (10 atoms): 7 s on 4 vCPUs (AMD EPYC).", "r²SCAN single point, 2 runs (10 atoms): 14 s (80 k-points, spin-polarised) and 19 s (400 k-points, light settings) on 4 vCPUs (Intel Xeon).", "r²SCAN single point, 32 runs (spin-polarised): from 9 s (10 atoms, 400 k-points, light settings) to 1.8 min (20 atoms, 240 k-points, light settings) on 16 vCPUs, summing to 20 min.", "r²SCAN relaxation, 5 runs (spin-polarised): from 17 s (10 atoms, 405 k-points, 7 steps) to 1.7 min (20 atoms, 168 k-points, 6 steps) on 16 vCPUs, summing to 4.8 min.", "r²SCAN single point with band energies (20 atoms, 400 k-points, bands at 268 k-points, spin-polarised): 2.9 min on 16 vCPUs (Intel Xeon).", "r²SCAN single point with density of states (20 atoms, 96 k-points, 768-point k-mesh for the density of states, spin-polarised): 64 s on 16 vCPUs (Intel Xeon).", "r²SCAN+SOC single point with density of states (20 atoms, 96 k-points, 768-point k-mesh for the density of states): 1.8 min on 16 vCPUs (AMD EPYC).", "Together these used 8.1 vCPU-hours."]}}